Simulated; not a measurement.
{"formula": "Ca4Ni3C5", "space_group": "C2/m", "property": "dilute substitutional solute", "of": {"solute": "Co"}, "method": {"name": "r²SCAN supercell, relaxed in a fixed cell and corrected for its strain", "program": "dft", "known_error": "In pure non-magnetic metals, plain r²SCAN missed 22 measured heats of solution by 0.13 eV on average and up to 0.5, 32 changes of volume by 0.6 Å³ and up to 3.8, with transition metals' the worst, and 18 bindings with a vacancy by 0.07 eV and up to 0.2, and all three heats at saturation were 0.3 to 0.7 eV too high; no compound was checked."}, "notes": ["One atom of Co took the place of one of Ni or C or Ca in a supercell of 60 atoms that repeats every 9.7 Å, and the atoms were relaxed in the fixed cell. Each of seven unlike sites was calculated.", "An element's sites are numbered in the order in which the structure lists them."], "caution": "Some of these results are doubtful; see the notes after them.", "structure": {"cell": {"a": 11.049, "b": 3.744, "c": 9.743, "beta": 112.56}, "sites": [["Ca", "4i", 0.1001, 0, 0.3983], ["Ca", "4i", 0.2555, 0, 0.8368], ["Ni", "2a", 0, 0, 0], ["Ni", "4i", 0.4589, 0, 0.163], ["C", "2b", 0, 0.5, 0], ["C", "4i", 0.3277, 0, 0.3888], ["C", "4i", 0.3983, 0, 0.3095]], "relaxed_in": "r²SCAN", "starting_structure": "a calculated one from the Materials Project"}, "values": {"replaces": "Ni", "site": ["Ni", "2a", 0, 0, 0], "heat_of_solution_from_its_element_eV": 0.13, "chemical_potential_of_the_replaced_atom_for_that_heat_from_its_element_eV": -0.28, "heat_of_solution_at_saturation_eV": 0.13, "change_of_volume_Å3_per_solute_atom": 0.6, "solute_moment_μB": 1.3}, "ground_state": {"method": "r²SCAN", "program": "dft", "energy_above_hull_meV_per_atom": 0, "magnetic_order": "none"}, "notes_on_the_results": {"notes": ["Its heat of solution on Ni1 is 0.13 eV, counted from ferromagnetic fcc Co (space group Fm-3m, lower in r²SCAN than its usual form). That is for the growth of the host that favours the solute most, with a chemical potential, counted from the element at 0 K, of −0.28 eV for Ni, in equilibrium with elemental Ca and solid Ca₂C₃ from our own calculations. The heat would be 0.34 eV on Ni2, 1.94 eV on C2, 2.19 eV on C3, 2.24 eV on Ca1, 2.44 eV on Ca2 and 2.60 eV on C1, in the growth that favours each. So those differences needn't be site preferences. The Co prefers the site of Ni1 to that of C2 by 1.83 eV where the host is grown poorest in Ni, the site of Ni1 to that of C2 by 1.78 eV where it is poorest in C, and the site of Ni1 to that of C2 by 1.70 eV where it is poorest in Ca. None of the compounds of Co that were calculated would form first in that growth, so the heat at saturation is the same. The higher the heat at saturation, the less dissolves. r²SCAN puts the magnetic metal Co too low in energy beside many of its compounds, so a heat that is counted from it may be some tenths of an eV too high, above all where the solute loses its moment.", "With the Co on Ni1, relaxing moves the nearest atoms: 2 C by under 0.01 Å. The Co stays on the site, and as nearest neighbours has 2 C at 1.87 Å. By the cell's stress and the host's bulk modulus, each atom of Co would swell the crystal by 0.6 Å³, or 4% of a mean atom's volume. The Co has a moment of 1.34 μB. A real solute's may fluctuate or be screened, which this calculation can't show, and its size and heat depend on it. The cell has a net moment of 0.70 μB, along the solute's. The host's largest moments, up to 0.14 μB, are on 2 Ni at 3.7 Å from the solute's site.", "On Ni2 the Co would change the volume by −0.7 Å³, has next to no moment, and has 2 C at 1.79 Å. On C2 it would change the volume by +3.3 Å³, ends 0.98 Å off the site, has next to no moment, and has 2 C at 1.71 to 1.82 Å. On C3 it would change the volume by +7.5 Å³, ends 0.73 Å off the site, has a moment of 0.70 μB, and has 2 C at 1.68 to 1.86 Å. On Ca1 it would change the volume by −9.8 Å³, ends 1.06 Å off the site, has a moment of 1.47 μB, and has 3 C at 1.96 Å.", "No site between the atoms was calculated. Each cell was relaxed again after the Co had been pushed 0.3 Å off its place, so that no symmetry could hold it. That lowered the cell's energy by 1.10 eV for the lone Co on C1, and the results above are for that form. A lower form may still have been missed. Zero-point motion and the entropy of vibrations are left out."]}, "run_times": {"this_property": ["Choice of a supercell: 2 s on 16 vCPUs (Intel Xeon).", "r²SCAN single point, 19 runs: from 11 s (12 atoms, 810 k-points) to 13 min (60 atoms, 162 k-points, spin-polarised) on 16 vCPUs, summing to 75 min.", "r²SCAN relaxation in a fixed cell, 31 runs (60 atoms, 3×3×3 k-mesh): from 20 s (5 steps) to 13 min (spin-polarised, 16 steps) on 16 vCPUs, summing to 2.1 h.", "Together these used 54 vCPU-hours.", "Its runs, timed or not, include those on the perfect crystal, but not any shared ones behind its elements' energies and its competing phases."]}}